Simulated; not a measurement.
{"formula": "Pu(HPO3)2", "space_group": "P-3m1", "property": "vacancy", "of": {"defect": "P vacancy", "charge": 0}, "method": {"name": "r²SCAN+rVV10 supercell, relaxed in a fixed cell", "program": "dft", "known_error": "In 25 pure metals the vacancy's energy was 0.3 eV from the measured one on average and up to 1.1 eV off, and five vacancies other than O's in compounds with a gap were 0.2 to 1.1 eV too low; no alloy or metallic compound was checked, and of magnetic compounds only two oxides, whose O vacancies were 0.3 and 0.9 eV too high."}, "notes": ["It is in an antiferromagnetic supercell of 66 atoms that repeats every 10.0 Å.", "In the compound the chemical potential of P is at most its element's, and wherever it is lower, the vacancy costs less by as much.", "Only the neutral defect was calculated, though in a crystal with a gap a charged one may cost less.", "The values leave out spin–orbit coupling.", "The remaining notes are on the crystal's structure and ground state.", "A partly filled 5f shell has several states in r²SCAN, and a calculation can end in one that is up to 0.1 eV per atom above the lowest, with another gap and another ranking of the magnetic orders.", "r²SCAN puts the filled 5f levels of plutonium too high and the empty ones too low, so the real gap may be much wider than r²SCAN's, as it was by 1.5 to 2 eV in our tests of three dioxides.", "With spin–orbit coupling a gap in r²SCAN+rVV10 is usually too narrow, so it needn't be nearer the real one than the gap without.", "r²SCAN+rVV10 can choose the wrong magnetic order, or give one to a crystal that really has none."], "caution": "Some of these results are doubtful; see the notes after them.", "values": {"formation_energy_with_its_atom_put_in_its_element_eV": 7.23, "the_same_with_no_atom_moved_eV": 14.88, "element_as": "black P (space group Cmce; measured enthalpies usually start from red P or else from white P, which lies higher)", "change_of_net_moment_muB": 1.0}, "structure": {"cell": {"a": 5.716, "c": 5.206}, "sites": [["Pu", "1a", 0, 0, 0], ["H", "2d", "1/3", "2/3", 0.5894], ["P", "2d", "1/3", "2/3", 0.321], ["O", "6i", 0.1859, 0.8141, 0.2368]], "relaxed_in": "r²SCAN+rVV10", "starting_structure": "a calculated one, made by putting other elements into a structure from the Materials Project or the Crystallography Open Database and relaxing it with the learned potential PET-OMat"}, "ground_state": {"method": "r²SCAN+rVV10", "program": "dft", "energy_above_hull_meV_per_atom": 88, "magnetic_order": "antiferromagnetic", "kind_of_order_is_decided_in_this_method": false}, "notes_on_the_results": {"notes": ["The energy with no atom moved is rough, since it adds the gain by relaxing as found on the relaxation's coarser k-points.", "Relaxing moves the nearest atoms: 1 H by 0.36 Å inwards; 3 O by 0.30 to 0.46 Å outwards. That counts only the distance from the site, and the whole move is up to 2.17 Å. The distances that shorten by 0.4 Å or more, to under 3.6 Å, are 2 O–Pu from 2.22 to 1.80 Å, 1 H–O from 2.35 to 0.98 Å, 1 H–Pu from 4.49 to 2.73 Å, 2 O–O from 3.84 to 3.36 Å, 2 O–O from 4.05 to 3.46 Å, 1 H–O from 5.21 to 2.91 Å and 3 more, which may include new bonds.", "The crystal's gap in r²SCAN+rVV10 is 1.60 eV, and the vacancy leaves 2.0 electrons in it, about 0.4 eV above the valence band, and 1.0 empty states in it, about 0.6 eV above the valence band, and 3.0 empty states in it, about 1.1 eV above the valence band. Further empty levels lie down to about 0.2 eV under the conduction band, and further filled levels lie up to about 0.2 eV above the valence band.", "The final run's finer k-points raised the vacancy's energy by 0.12 eV, which is included. The vacancy is set against the supercell relaxed without it, which lies 0.06 eV under the undistorted crystal. A learned potential (PET-OMat) finds the crystal itself ready to distort, as DFT does, so DFT started from the undistorted crystal. There was no general search for other minima, and one may be lower. Nine further starting structures for DFT had a new bond or two between the vacancy's anions, or one anion moved into the empty site. One of the second kind gave the lowest form. Its lead over the other forms may include the crystal's own gain. Also relaxed: the same site from a starting structure with bonded anions, 0.18 eV higher (its largest move is H's 2.07 Å, its shortest new contact is H–O at 0.97 Å and its highest filled level lies about 0.5 eV above the valence band); the same site from the undistorted crystal, 0.40 eV higher (its largest move is H's 2.46 Å, its shortest new contact is H–O at 1.21 Å and its highest filled level lies about 0.5 eV above the valence band); the same site from a starting structure with bonded anions, 0.50 eV higher (its largest move is H's 1.89 Å, its shortest new contact is H–O at 0.97 Å and its highest filled level lies about 0.7 eV above the valence band); the same site from a starting structure with an anion in the empty site, 0.58 eV higher; the same site from a starting structure with bonded anions, 0.68 eV higher; the same site from a starting structure with bonded anions, 4.36 eV higher.", "The supercell may have ended in another state of the 5f electrons than the perfect crystal, which would shift this energy.", "The remaining notes are on the crystal's structure and ground state.", "The crystal's relaxation moved far from the starting structure.", "The ground state's moments on plutonium are the spins alone, without the orbital moments that spin–orbit coupling brings. The real moments on plutonium, and their order, may be quite different, or they may vanish.", "The magnetic order is undecided, since the lowest states are too close to rank with confidence.", "The gap depends on the order: in r²SCAN+rVV10 and on the same k-points, another state, with a net moment of 4.0 μB per formula unit, has a gap that is 0.30 eV narrower.", "In its magnetic order, a distortion strains the crystal by up to 1.6% and shifts atoms by up to 0.08 Å, which is averaged out in the structure that is given."]}, "run_times": {"this_property": ["The learned potential PET-OMat, relaxations of a supercell with a vacancy (65 atoms, 1 defect position): 3.6 min on 16 vCPUs (AMD EPYC).", "r²SCAN+rVV10 relaxation in a fixed cell, 6 runs (65 atoms, 8 k-points, spin-polarised): from 24 min (23 steps) to 2.5 h (34 steps) on 16 vCPUs, summing to 7.4 h.", "r²SCAN+rVV10 relaxation in a fixed cell, 6 runs (8 k-points, spin-polarised): from 29 min (66 atoms, 5 steps) to 2.9 h (65 atoms, 39 steps) on 32 vCPUs (Intel Xeon), summing to 8.5 h.", "r²SCAN+rVV10 single point, 6 runs (spin-polarised): from 50 s (22 atoms, 48 k-points) to 37 min (65 atoms, 8 k-points) on 16 vCPUs, summing to 81 min.", "r²SCAN+rVV10 single point (22 atoms, 24 k-points, spin-polarised): 1.8 min on 4 vCPUs (Intel Xeon).", "r²SCAN+rVV10 relaxation in a fixed cell, with its SCF unconverged, 5 runs (8 k-points, spin-polarised): from 12 min (65 atoms) to 21 min (66 atoms, 3 steps) on 16 vCPUs (Intel Xeon), summing to 73 min.", "Together these used 432 vCPU-hours.", "Its runs, timed or not, include those on the perfect crystal, but not any shared ones behind its element's energy."]}}